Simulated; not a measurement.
{"formula": "Li2Mg3MnO6", "space_group": "C2/m", "property": "relaxed structure and formation energy", "method": {"name": "r²SCAN+U (U = 1.7 eV on Mn)", "program": "dft", "known_error": "On oxides and halides with a U in our tests, it missed measured formation enthalpies by 0.03 eV per atom and volumes by 1% on average. Its competing phases and elements may have used any of our builds. Put on one zero, their energies agreed within 0.13 meV per atom in nine of ten, but about one magnetic run in fifty ended in another state."}, "notes": ["A learned potential took the relaxation's first steps, and DFT finished it. No distortion of lower symmetry was looked for, except any that an order of spins or orbitals brings, so the crystal may be unstable against one.", "The hull is built from a list of measured and predicted phases of these elements, in the same method. Most of those were relaxed by a learned potential and then loosely by DFT, which in a few left the potential's cell as it was.", "The energies of the metals with a U, and of O₂, F₂ and Cl₂, each have a shift that is fitted to measured formation enthalpies.", "A label such as Mg1 counts that element's sites, in the structure's order.", "The formation energy is relative to bcc Li, hcp Mg, Mn's fitted energy and O₂'s fitted energy.", "Our list of phases has no other structure of this formula, so none was compared.", "In our tests on oxides, the gap in r²SCAN with a U missed measured ones by 0.5 eV on average, and was about as often too wide as too narrow.", "r²SCAN+U can choose the wrong magnetic order, or give one to a crystal that really has none."], "caution": "Some of these results are doubtful; see the notes after them.", "values": {"formation_energy_eV_per_atom": -2.577, "energy_above_hull_meV_per_atom": 45, "band_gap_eV": 2.1, "gap_is_direct": false, "least_direct_gap_eV": 2.54, "density_g_per_cm3": 3.77, "volume_Å3_per_atom": 8.72, "magnetic_order": "ferromagnetic", "kind_of_order_is_decided_in_this_method": false, "net_moment_μB_per_formula_unit": 3.0, "dimensions_of_bonding": 3, "is_polar": false, "nearest_neighbours_Å": {"Mn–O": 1.92, "Mg–O": 2.01, "Li–O": 2.06}, "neighbours": {"Li": "6 O (2 at 2.06, 2 at 2.11 and 2 at 2.13 Å) [LiO₆ octahedron, angles 83 to 94°]", "Mg1": "6 O (4 at 2.01 and 2 at 2.23 Å) [MgO₆ octahedron, uneven bonds, angles 85 to 95°]", "Mg2": "6 O (2 at 2.03, 2 at 2.06 and 2 at 2.13 Å) [MgO₆ octahedron, angles 83 to 94°]", "Mn": "6 O (2 at 1.92 and 4 at 1.95 Å) [MnO₆ octahedron]", "O1": "1 Mn at 1.92 Å, 3 Mg (2 at 2.06 and 1 at 2.23 Å) and 2 Li at 2.06 Å", "O2": "1 Mn at 1.95 Å, 3 Mg (1 at 2.01, 1 at 2.03 and 1 at 2.13 Å) and 2 Li at 2.11 and 2.13 Å"}, "shortest_distances_of_other_pairs_Å": {"Li–Li": 2.88, "Mg–Mn": 2.88, "Li–Mg": 2.88, "Mg–Mg": 2.89, "Li–Mn": 2.93}, "lowest_mixture_of_other_formulas": [{"formula": "MgO", "space_group": "Fm-3m", "share_of_atoms": 0.5, "formation_energy_eV_per_atom": -3.047, "structure_is_from": "the Materials Project"}, {"formula": "Li2MnO3", "space_group": "C2/m", "share_of_atoms": 0.5, "formation_energy_eV_per_atom": -2.198, "structure_is_from": "the Materials Project"}], "energy_above_that_mixture_meV_per_atom": 45}, "structure": {"cell": {"a": 5.103, "b": 8.76, "c": 5, "beta": 110.5}, "sites": [["Li", "4g", 0, 0.1643, 0], ["Mg", "2c", 0, 0, 0.5], ["Mg", "4h", 0, 0.3302, 0.5], ["Mn", "2b", 0, 0.5, 0], ["O", "4i", 0.2719, 0, 0.2358], ["O", "8j", 0.2365, 0.3446, 0.2494]], "relaxed_in": "r²SCAN+U (U = 1.7 eV on Mn)", "before_relaxation": {"source": "a calculated one from the Alexandria database", "space_group": "C2/m", "cell": {"a": 5.183, "b": 8.893, "c": 5.079, "beta": 110.57}, "sites": [["Li", "4g", 0, 0.1646, 0], ["Mg", "2c", 0, 0, 0.5], ["Mg", "4h", 0, 0.3309, 0.5], ["Mn", "2b", 0, 0.5, 0], ["O", "4i", 0.272, 0, 0.2363], ["O", "8j", 0.2372, 0.3444, 0.2513]]}}, "notes_on_the_results": {"notes": ["Through its 6 O, Li shares edges with 3 Li, 6 Mg and 3 Mn, and corners with 6 Mg. Through its 6 O, each Mg shares edges with 4 Li, 6 Mg and 2 Mn, and corners with 4 Li and 2 Mn. Through its 6 O, Mn shares edges with 6 Li and 6 Mg, and corners with 6 Mg.", "The magnetic order is undecided, since the lowest states are too close to rank with confidence.", "The gap depends on the order: in r²SCAN+U and on the same k-points, another state, with opposed spins and no net moment, has a gap that is 0.45 eV wider.", "Occupations of the d shells' natural orbitals, out of 1 for each spin, with U = 1.7 eV on Mn: Mn, majority 1.00 × 3, 0.50, 0.49 and minority 0.32, 0.31, 0.13, 0.12 × 2.", "The band gap is indirect, from the zone-boundary point k = (0.5, 0.5, −0.5) to the zone-boundary point k = (0, 1, 0.5). Both edges of the gap belong to the majority spin. The least direct gap within one spin lies at a point near k = (0.44, 0.14, −0.43). Here k is in the reciprocal axes of the conventional cell."]}, "run_times": {"relaxation_and_ground_state": ["The learned potential PET-OMat, first guess at the structure, which DFT may not use (12 atoms): 13 s on 4 vCPUs (Intel Xeon).", "r²SCAN+U single point, 11 runs: from 13 s (12 atoms, 100 k-points, light settings) to 20 s (24 atoms, 48 k-points, spin-polarised, light settings) on 4 vCPUs (Intel Xeon), summing to 3.0 min.", "r²SCAN+U single point, 7 runs (spin-polarised): from 9 s (24 atoms, 64 k-points, light settings) to 74 s (48 atoms, 128 k-points) on 16 vCPUs (Intel Xeon), summing to 2.8 min.", "r²SCAN+U relaxation (12 atoms, 100 k-points, spin-polarised, 6 steps): 14 s on 16 vCPUs (Intel Xeon).", "r²SCAN+U single point with band energies, 3 runs (12 atoms, 8×8×8 k-mesh, spin-polarised): from 17 s (bands at 57 k-points) to 24 s (bands at 186 k-points) on 16 vCPUs (Intel Xeon), summing to 61 s.", "Together these used 78 vCPU-minutes."]}}